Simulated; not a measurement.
{"formula": "C16H14N2O10", "space_group": "P-1", "property": "spin–orbit splittings at the band edges", "method": {"name": "r²SCAN with spin–orbit coupling", "program": "dft", "known_error": "In our tests on 11 semiconductors with no atom heavier than tellurium, r²SCAN's split-off energies were typically 5% under the measured ones (in Carrier and Wei, arXiv:cond-mat/0403409), while its gaps are usually too narrow, and its spin splittings have had only one test against measurement (Sakano et al., arXiv:1205.3005)."}, "notes": ["The bands, and so the gap, were made self-consistent with spin–orbit coupling, with no atom moved.", "The crystal has an inversion, which with time reversal keeps every level twofold, so no band's spins are split.", "Coordinates of k are in the reciprocal axes of the conventional cell."], "caution": "The crystal's structure or ground state is in some doubt; see the notes after the results.", "structure": {"cell": {"a": 5.668, "b": 5.853, "c": 12.637, "alpha": 85.06, "beta": 83.34, "gamma": 68.71}, "sites": [["C", "2i", -0.0071, 0.1679, 0.2107], ["C", "2i", 0.0291, 0.2825, 0.3902], ["C", "2i", 0.0677, 0.1493, 0.1016], ["C", "2i", 0.0822, 0.2997, 0.2718], ["C", "2i", 0.2316, 0.2653, 0.0523], ["C", "2i", 0.2408, 0.4218, 0.2226], ["C", "2i", 0.3141, 0.4013, 0.1133], ["C", "2i", 0.316, 0.5874, 0.2828], ["H", "2i", 0.1329, 0.9248, 0.753], ["H", "2i", 0.2266, 0.6684, 0.4957], ["H", "2i", 0.2446, 0.1714, 0.6012], ["H", "2i", 0.2884, 0.2491, 0.9675], ["H", "2i", 0.4356, 0.4986, 0.0779], ["H", "2i", 0.4429, 0.2492, 0.7155], ["H", "2i", 0.5135, -0.022, 0.6144], ["O", "2i", 0.2014, 0.1963, 0.4489], ["O", "2i", 0.2128, 0.648, 0.5752], ["O", "2i", 0.1967, 0.6701, 0.3675], ["O", "2i", 0.363, 0.0907, 0.6544], ["O", "2i", 0.4929, 0.357, 0.7635], ["N", "2i", 0.033, -0.0072, 0.9508]], "relaxed_in": "r²SCAN+rVV10", "starting_structure": "a measured one from the Crystallography Open Database"}, "values": {"r²SCAN_gap_without_the_coupling_eV": 1.76, "r²SCAN_gap_with_the_coupling_eV": 1.76, "valence_top_at": "near k = (−0.17, 0.33, 0.35)", "conduction_bottom_at": "zone-boundary point k = (0, 0.5, 0)", "valence_spin_splitting_meV": 0, "valence_spin_splitting_coefficient_α_eV_Å": 0, "conduction_spin_splitting_meV": 0, "conduction_spin_splitting_coefficient_α_eV_Å": 0}, "ground_state": {"method": "r²SCAN+rVV10", "program": "dft", "energy_above_hull_meV_per_atom": 206, "magnetic_order": "none"}, "notes_on_the_results": {"notes": ["Without the coupling, neither edge is a threefold level that lies clear of the other bands, so no split-off energy is given.", "The remaining notes are on the crystal's structure and ground state.", "Its volume ends 10% smaller and its cell's b ends 10% shorter than in the measured structure from which it began. The calculation leaves out thermal and zero-point expansion.", "In our tests on crystals of molecules, so narrow a gap in r²SCAN+rVV10 was typically 25 to 40% narrower than HSE06's, which may itself be too narrow."]}, "run_times": {"this_property": ["r²SCAN single point, 2 runs (42 atoms): 5 s (24 k-points) and 15 s (120 k-points) on 16 vCPUs (AMD EPYC).", "r²SCAN single point with band energies, 3 runs (42 atoms, 24 k-points): from 8 s (bands at 30 k-points) to 14 s (bands at 107 k-points) on 16 vCPUs (AMD EPYC), summing to 34 s.", "r²SCAN+SOC single point with band energies (42 atoms, 24 k-points, with a search for the band edges over many further k-points): 25 s on 16 vCPUs (AMD EPYC).", "Together these used 21 vCPU-minutes."]}}